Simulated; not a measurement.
{"formula": "FeSi2", "space_group": "P4/mmm", "property": "vacancy", "of": {"defect": "Fe vacancy", "charge": 0}, "method": {"name": "r²SCAN supercell, relaxed in a fixed cell", "program": "dft", "known_error": "In 25 pure metals the vacancy's energy was 0.3 eV from the measured one on average and up to 1.1 eV off; no alloy or metallic compound was checked, and of magnetic compounds only two oxides, whose O vacancies were 0.3 and 0.9 eV too high."}, "notes": ["It is in a ferromagnetic supercell of 54 atoms that repeats every 9.5 Å.", "In the compound the chemical potential of Fe is at most its element's, and wherever it is lower, the vacancy costs less by as much.", "The remaining notes are on the crystal's structure and ground state.", "A real form can lie above another if it is made at high pressure or temperature. DFT can also misrank two forms, as r²SCAN puts rutile above anatase, and hcp Co above bcc.", "r²SCAN puts the magnetic metals Cr, Fe and Co too low in energy beside many of their compounds, so one that has been made can seem unstable, most of all where that element is among its competing phases."], "caution": "Some of these results are doubtful; see the notes after them.", "structure": {"cell": {"a": 2.684, "c": 5.102}, "sites": [["Fe", "1a", 0, 0, 0], ["Si", "2h", 0.5, 0.5, 0.2708]], "relaxed_in": "r²SCAN", "starting_structure": "a calculated one from the Materials Project"}, "values": {"formation_energy_with_its_atom_put_in_its_element_eV": 0.66, "the_same_with_no_atom_moved_eV": 1.07, "element_as": "ferromagnetic bcc Fe (space group Im-3m)", "change_of_net_moment_muB": null}, "ground_state": {"method": "r²SCAN", "program": "dft", "energy_above_hull_meV_per_atom": 71, "magnetic_order": "ferromagnetic", "kind_of_order_is_decided_in_this_method": false}, "notes_on_the_results": {"notes": ["Relaxing moves the nearest atoms: 8 Si by 0.10 Å inwards; 4 Fe by 0.02 Å outwards.", "It changes the crystal's net moment by −2.61 μB. The supercell loses most of its net moment, so a lone defect's effect on the moment may be very different.", "A learned potential (PET-OMat) gave DFT its first guess, and found no other low minimum by pushing the atoms around this vacancy.", "The remaining notes are on the crystal's structure and ground state.", "The crystal lies 71 meV per atom above another structure of this formula, a measured one (COD 2106045) in space group Cmce.", "The magnetic order is undecided, since the lowest states are too close to rank with confidence. DFT often gives a metal weak moments that the real one lacks, so this one's may not be real."]}, "run_times": {"this_property": ["The learned potential PET-OMat, relaxations of a supercell with a vacancy (53 atoms, 1 defect position): 27 s on 16 vCPUs (AMD EPYC).", "r²SCAN relaxation in a fixed cell, 3 runs (3×3×3 k-mesh, spin-polarised, 4 steps): from 32 s (53 atoms) to 36 s (54 atoms) on 16 vCPUs (AMD EPYC), summing to 1.7 min.", "r²SCAN single point, 2 runs (3 atoms, spin-polarised): 7 s (486 k-points) and 13 s (3,888 k-points) on 4 vCPUs.", "r²SCAN single point, 3 runs (53 atoms, spin-polarised): from 23 s (3×3×3 k-mesh) to 2.4 min (6×6×6 k-mesh) on 16 vCPUs (AMD EPYC), summing to 4.8 min.", "Together these used 1.9 vCPU-hours.", "Its runs, timed or not, include those on the perfect crystal, but not any shared ones behind its element's energy."]}}